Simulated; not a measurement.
{"formula": "Ca2MgCrN4", "space_group": "Pmn2_1", "property": "band gap", "method": {"name": "HSE06, without phonons or spin–orbit coupling, but for the values that name the coupling", "program": "dft", "known_error": "In our tests on eight compounds of Cr, Fe, Co or Ni without moments, HSE06's gap was always wider than the measured one, by 0.5 to 2.3 eV, about as much as it lay above plain r²SCAN's."}, "notes": ["HSE06's band edges were sought on its k-mesh, at points where the ground state's bands lie at or near their edges, and where its own levels pointed to a narrower gap. So a place that symmetry doesn't fix is usually taken from those bands, and is only rough.", "Coordinates of k are in the reciprocal axes of the conventional cell."], "values": {"band_gap_eV": 2.64, "gap_type": "indirect", "valence_top_at": "zone-boundary point k = (0, 0.5, 0)", "conduction_bottom_at": "near k = (0, 0.5, 0.26)", "least_direct_gap_eV": 2.67, "least_direct_gap_at": "zone-boundary point k = (0, 0.5, 0)", "band_gap_with_spin_orbit_eV": 2.64}, "structure": {"cell": {"a": 6.875, "b": 6.209, "c": 5.384}, "sites": [["Ca", "4b", 0.2487, 0.1888, 0], ["Mg", "2a", 0, 0.3427, 0.4864], ["Cr", "2a", 0, 0.6689, 0.9769], ["N", "2a", 0, 0.4212, 0.1163], ["N", "2a", 0, 0.6287, 0.6652], ["N", "4b", 0.2193, 0.8111, 0.0455]], "relaxed_in": "r²SCAN", "starting_structure": "a calculated one from the Alexandria database"}, "ground_state": {"method": "r²SCAN", "program": "dft", "energy_above_hull_meV_per_atom": 106, "band_gap_eV": 1.8, "magnetic_order": "none"}, "notes_on_the_results": {"notes": ["At their nearest, the two edges' k-points lie 0.30 Å⁻¹ apart.", "Spin–orbit coupling doesn't change the gap in r²SCAN on this structure, and so is taken not to change HSE06's."]}, "run_times": {"this_property": ["HSE06 single point with band energies (16 atoms, 54 k-points, bands at 7 k-points): 30 s on 16 vCPUs (AMD EPYC).", "r²SCAN+SOC single point with band energies (16 atoms, 48 k-points, with a search for the band edges over many further k-points): 40 s on 16 vCPUs (AMD EPYC).", "Together these used 19 vCPU-minutes.", "Of these, the runs added for a study of the band edges with spin–orbit coupling (methods run: r²SCAN+SOC) used 11 vCPU-minutes.", "A calculation may also rest on runs that weren't added for it."]}}